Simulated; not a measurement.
{"formula": "Hf4CuGaC2", "space_group": "P-6m2", "property": "relaxed structure and formation energy", "method": {"name": "r²SCAN", "program": "dft", "known_error": "On alloys and other crystals with few anions or none in our tests, it missed measured formation enthalpies by 0.05 eV per atom and volumes by 1.5% on average. Its competing phases and elements may have used any of our builds. Put on one zero, their energies agreed within 0.13 meV per atom in nine of ten, but about one magnetic run in fifty ended in another state."}, "notes": ["A learned potential took the relaxation's first steps, and DFT finished it. No distortion of lower symmetry was looked for, except any that an order of spins or orbitals brings, so the crystal may be unstable against one.", "The values with spin–orbit coupling rest on a further run, with no atom moved. All the others leave it out.", "The hull is built from a list of measured and predicted phases of these elements, in the same method. Most of those were relaxed by a learned potential and then loosely by DFT, which in a few left the potential's cell as it was.", "In our tests the cohesive energies of 22 transition metals missed by 0.4 eV per atom on average, and a compound carries its elements' errors in proportion.", "The states at the Fermi level are averaged over about 0.1 eV.", "A label such as Hf1 counts that element's sites, in the structure's order.", "Our list of phases has no other structure of this formula, so none was compared."], "structure": {"cell": {"a": 3.267, "c": 13.639}, "sites": [["Hf", "2g", 0, 0, 0.3362], ["Hf", "2h", "1/3", "2/3", 0.1491], ["Cu", "1a", 0, 0, 0], ["Ga", "1d", "1/3", "2/3", 0.5], ["C", "2i", "2/3", "1/3", 0.2458]], "relaxed_in": "r²SCAN", "before_relaxation": {"source": "a calculated one from the Open Quantum Materials Database", "space_group": "P-6m2", "cell": {"a": 3.265, "c": 13.834}, "sites": [["Hf", "2g", 0, 0, 0.336], ["Hf", "2h", "1/3", "2/3", 0.1512], ["Cu", "1a", 0, 0, 0], ["Ga", "1d", "1/3", "2/3", 0.5], ["C", "2i", "2/3", "1/3", 0.2461]]}}, "values": {"formation_energy_eV_per_atom": -0.66, "energy_above_hull_meV_per_atom": 114, "cohesive_energy_eV_per_atom": 6.59, "band_gap_eV": 0.0, "states_at_fermi_level_per_eV_per_atom": 0.5, "unenhanced_sommerfeld_coefficient_mJ_per_K2_per_mol_of_atoms": 1.18, "density_g_per_cm3": 11.47, "volume_Å3_per_atom": 15.76, "magnetic_order": "none", "formation_energy_with_spin_orbit_eV_per_atom": -0.663, "band_gap_with_spin_orbit_eV": 0.0, "states_at_fermi_level_with_spin_orbit_per_eV_per_atom": 0.48, "dimensions_of_bonding": 3, "is_polar": false, "nearest_neighbours_Å": {"Hf–C": 2.25, "Hf–Cu": 2.77, "Hf–Ga": 2.92}, "neighbours": {"Hf1": "3 C at 2.25 Å, 3 Ga at 2.92 Å and 9 Hf (3 at 3.17 and 6 at 3.27 Å)", "Hf2": "3 C at 2.30 Å, 3 Cu at 2.77 Å and 9 Hf (3 at 3.17 and 6 at 3.27 Å)", "Cu": "6 Hf at 2.77 Å and 6 Cu at 3.27 Å", "Ga": "6 Hf at 2.92 Å and 6 Ga at 3.27 Å [anticuboctahedron]", "C": "6 Hf (3 at 2.25 and 3 at 2.30 Å) [CHf₆ octahedron]"}, "lowest_mixture_of_other_formulas": [{"formula": "Hf3GaC", "space_group": "Cmcm", "share_of_atoms": 0.372, "formation_energy_eV_per_atom": -0.771, "structure_is_from": "Alexandria"}, {"formula": "Hf3GaC2", "space_group": "P6_3/mmc", "share_of_atoms": 0.304, "formation_energy_eV_per_atom": -0.954, "structure_is_from": "Alexandria"}, {"formula": "Hf6C5", "space_group": "C2/m", "share_of_atoms": 0.164, "formation_energy_eV_per_atom": -1.04, "structure_is_from": "Alexandria"}, {"formula": "Hf2Cu7", "space_group": "C2/m", "share_of_atoms": 0.161, "formation_energy_eV_per_atom": -0.168, "structure_is_by_analogy": true}], "energy_above_that_mixture_meV_per_atom": 114}, "notes_on_the_results": {"notes": ["Through its 3 C, each Hf shares edges with 3 Hf, and corners with 9 Hf (Hf–C–Hf 90 to 178°). That count leaves out Cu and Ga.", "The formation energy is relative to hcp Hf, fcc Cu, α-Ga and graphite.", "No lower state came from starting with parallel spins."]}, "run_times": {"relaxation_and_ground_state": ["The learned potential PET-MAD, first guess at the structure, which DFT may not use (8 atoms): 12 s on 4 vCPUs (AMD EPYC).", "r²SCAN single point, 5 runs (8 atoms): from 12 s (363 k-points, light settings) to 32 s (900 k-points) on 4 vCPUs (Intel Xeon), summing to 1.7 min.", "r²SCAN relaxation (8 atoms, 363 k-points, 5 steps): 31 s on 4 vCPUs (Intel Xeon).", "r²SCAN relaxation (8 atoms, 900 k-points, 5 steps): 31 s on 16 vCPUs (Intel Xeon).", "r²SCAN single point with band energies (8 atoms, 432 k-points, bands at 150 k-points): 35 s on 4 vCPUs (Intel Xeon).", "r²SCAN single point with density of states (8 atoms, 243 k-points, 1,944-point k-mesh for the density of states): 29 s on 4 vCPUs (Intel Xeon).", "r²SCAN+SOC single point with density of states (8 atoms, 243 k-points, 1,944-point k-mesh for the density of states): 38 s on 16 vCPUs (Intel Xeon).", "Together these used 32 vCPU-minutes."]}}